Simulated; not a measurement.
{"material": "MoP on H-terminated diamond(001)", "family": "contacts to diamond", "design": {"semiconductor": "diamond", "face": "(001)", "contact": "MoP", "termination": "H"}, "name": "MoP on H-terminated diamond(001)", "semiconductor": "diamond", "semiconductor_face": "(001)", "contact": "MoP", "contact_structure": "relaxed from COD 1539074", "contact_space_group": "P-6m2", "spin": "none, so any magnetic order is left out", "terminating_element": "H", "segregated_element": null, "method": "Periodic cells of alternating semiconductor and contact, each with two interfaces and its own orientation of the contact, which takes the strain. The learned potential PET-MAD chose each cell's endings and arrangement. Our DFT code then relaxed all but the semiconductor's middle in r²SCAN (PAW, 480 eV). A barrier joins r²SCAN's Fermi level to the bulk's HSE06 band edges through the electrostatic potential in that middle, with spin–orbit coupling in the valence edge. It and the interface energy are means of the cell's two interfaces. The interface energy is against the bulk semiconductor and the strained contact, whose strain energy is the learned potential's, at the chemical potentials given, which are in the middle of any range that is left free, and against the pure element for any added atoms. That with no reservoir has each cell at the potentials that favour it least, of those that the two crystals allow. A relaxation has settled once its forces are under 0.12 eV/Å and the next step promises under 0.03 eV, or once they are under 0.35 eV/Å and two steps have gained under 0.03 eV.", "check_against_measurements": {"summary": "This method failed its comparison with measurements on such contacts. Against published hole barriers of 38 contacts on bare or terminated diamond, it was 0.62 eV off (root mean square), and 0.31 eV too high on average. The difference between two contacts or terminations was 0.66 eV off, which ties with the 0.67 eV of predicting none. Compounds and interface energies are unchecked. That comparison came before terminated faces were made to keep their order, and a rerun of most of those cases was no better. The calculated gap is 5.30 eV, against a measured 5.47 (as quoted by Baumann and Nemanich, Journal of Applied Physics 83, 2072, 1998). So these values are this method's, and aren't known to be a real contact's.", "properties": {}}, "notes": ["with one cell, the barrier is that of the arrangement found, and another search could give a different one", "every interface is clean and at 0 K; the search lets the outer 3 to 4 Å of each crystal mix, which for a reactive metal can take up most or all of the contact, as that may be only 11 Å thick", "the search is short and can miss the lowest arrangement, and the barriers have no image lowering or band bending", "the k-mesh is shifted to leave out the zone's centre, so states at a band's very edge aren't sampled; a negative barrier means that the Fermi level lies in the band, and its size is rough", "VASP supplied the band edges' small steps from the k-mesh to the true extrema, and the spin–orbit shift", "each face has one terminating atom for each of its outer atoms, and the search favoured arrangements that keep that layer on it under the contact"], "caution": "Some of these results are doubtful; see the notes after them.", "electron_barrier_eV": 4.88, "hole_barrier_eV": 0.42, "hse06_band_gap_eV": 5.3, "interface_energy_J_per_m2": 1.98, "interface_energy_with_no_reservoir_J_per_m2": 2.54, "values_are": "means over the cells", "cells_without_a_result": 0, "barrier_standard_error_eV": 0.14, "barrier_standard_error_is": "from the 0.14 eV by which such a contact's cells usually scatter", "chemical_potentials_against_the_elements_eV": {"C": 0.0, "Mo": -0.71, "P": -0.71}, "cells": [{"contact_face": "(10-10)", "contact_strains_percent": [0.1, -1.6], "area_angstrom2": 50.7, "formula": "C184H16Mo20P25", "electron_barrier_eV": 4.88, "hole_barrier_eV": 0.42, "interface_energy_J_per_m2": 1.98, "k_mesh": [4, 4, 1], "largest_force_eV_per_angstrom": 0.301, "relaxation_settled": true, "thickest_mixed_layer_angstrom": 0.0, "contact_atoms": 45, "contact_atoms_over_3.6_angstrom_from_the_semiconductors": 45, "structure_from_the_learned_potential": {"lattice_angstrom": [[5.035, 5.035, 0.0], [-5.035, 5.035, 0.0], [-3.828, 0.091, 38.373]], "species": ["P", "P", "P", "P", "P", "Mo", "Mo", "Mo", "Mo", "Mo", "P", "P", "P", "P", "P", "H", "H", "H", "H", "H", "H", "H", "H", "C", "C", "C", "C", "C", "C", "C", "C", "C", "C", "C", "C", "C", "C", "C", "C", "C", "C", "C", "C", "C", "C", "C", "C", "C", "C", "C", "C", "C", "C", "C", "C", "C", "C", "C", "C", "C", "C", "C", "C", "C", "C", "C", "C", "C", "C", "C", "C", "C", "C", "C", "C", "C", "C", "C", "C", "C", "C", "C", "C", "C", "C", "C", "C", "C", "C", "C", "C", "C", "C", "C", "C", "C", "C", "C", "C", "C", "C", "C", "C", "C", "C", "C", "C", "C", "C", "C", "C", "C", "C", "C", "C", "C", "C", "C", "C", "C", "C", "C", "C", "C", "C", "C", "C", "C", "C", "C", "C", "C", "C", "C", "C", "C", "C", "C", "C", "C", "C", "C", "C", "C", "C", "C", "C", "C", "C", "C", "C", "C", "C", "C", "C", "C", "C", "C", "C", "C", "C", "C", "C", "C", "C", "C", "C", "C", "C", "C", "C", "C", "C", "C", "C", "C", "C", "C", "C", "C", "C", "C", "C", "C", "C", "C", "C", "C", "C", "C", "C", "C", "C", "C", "C", "C", "C", "C", "C", "C", "C", "C", "C", "C", "C", "C", "C", "H", "H", "H", "H", "H", "H", "H", "H", "P", "P", "P", "P", "P", "Mo", "Mo", "Mo", "Mo", "Mo", "P", "P", "P", "P", "P", "Mo", "Mo", "Mo", "Mo", "Mo", "P", "P", "P", "P", "P", "Mo", "Mo", "Mo", "Mo", "Mo"], "cartesian_positions_angstrom": [[2.365, 6.284, -16.205], [-4.687, 5.277, -16.204], [-1.665, 4.269, -16.204], [1.357, 3.264, -16.204], [-0.658, 7.292, -16.202], [1.862, 4.773, -14.412], [0.856, 1.751, -14.412], [-1.16, 5.777, -14.411], [-2.166, 2.757, -14.412], [-0.153, 8.801, -14.411], [-3.174, 4.772, -13.339], [-0.151, 3.761, -13.34], [3.873, 5.78, -13.338], [0.849, 6.786, -13.338], [-2.169, 7.794, -13.333], [-2.526, 3.81, -10.732], [-2.527, 6.277, -10.717], [-0.002, 3.814, -10.731], [0.009, 6.274, -10.725], [0.002, 8.835, -10.729], [0.001, 1.234, -10.723], [2.517, 3.8, -10.728], [2.526, 6.277, -10.72], [-2.519, 4.232, -9.726], [-2.517, 5.846, -9.714], [-0.0, 0.811, -9.717], [2.516, 4.231, -9.723], [0.001, 9.266, -9.726], [2.521, 5.848, -9.716], [-0.002, 4.235, -9.721], [0.005, 5.848, -9.718], [-3.777, 6.208, -8.906], [1.256, 3.88, -8.911], [-3.776, 3.877, -8.913], [-1.261, 3.88, -8.911], [1.262, 6.207, -8.904], [3.778, 6.21, -8.904], [-1.254, 6.21, -8.906], [3.777, 3.879, -8.911], [1.262, 2.527, -8.097], [1.266, 7.563, -8.098], [-1.257, 2.529, -8.091], [-1.256, 7.564, -8.092], [1.257, 5.042, -7.918], [-3.776, 5.039, -7.918], [-1.255, 5.043, -7.92], [3.777, 5.041, -7.919], [2.52, 2.522, -7.17], [2.518, 7.556, -7.168], [0.007, 7.557, -7.171], [0.005, 2.524, -7.169], [2.517, 5.044, -7.068], [-2.513, 5.04, -7.067], [-0.0, 5.037, -7.065], [-0.002, 10.075, -7.064], [-2.518, 6.314, -6.227], [2.518, 3.768, -6.228], [-2.522, 3.765, -6.228], [0.001, 3.766, -6.226], [2.518, 6.316, -6.222], [0.005, 1.279, -6.226], [0.003, 6.312, -6.228], [0.0, 8.8, -6.225], [-1.257, 6.31, -5.34], [1.258, 6.31, -5.334], [-1.26, 3.77, -5.341], [1.258, 8.807, -5.335], [1.261, 1.276, -5.334], [1.258, 3.769, -5.336], [-1.26, 8.802, -5.337], [-1.256, 1.274, -5.338], [1.258, 5.039, -4.45], [3.776, 5.038, -4.452], [-1.257, 5.041, -4.453], [-3.778, 5.041, -4.449], [-1.26, 2.523, -4.447], [1.259, 2.522, -4.444], [-1.258, 7.556, -4.446], [1.26, 7.559, -4.446], [0.0, 0.0, -3.561], [0.0, 2.518, -3.561], [-2.518, 2.518, -3.561], [-2.518, 5.036, -3.561], [2.518, 2.518, -3.561], [2.518, 5.036, -3.561], [0.0, 5.036, -3.561], [0.0, 7.553, -3.561], [0.0, 1.259, -2.67], [0.0, 3.777, -2.67], [-2.518, 3.777, -2.67], [-2.518, 6.294, -2.67], [2.518, 3.777, -2.67], [2.518, 6.294, -2.67], [0.0, 6.294, -2.67], [0.0, 8.812, -2.67], [-3.777, 3.777, -1.78], [1.259, 1.259, -1.78], [-1.259, 1.259, -1.78], [-1.259, 3.777, -1.78], [-1.259, 6.294, -1.78], [3.777, 3.777, -1.78], [1.259, 3.777, -1.78], [1.259, 6.294, -1.78], [-3.777, 5.036, -0.89], [1.259, 2.518, -0.89], [-1.259, 2.518, -0.89], [-1.259, 5.036, -0.89], [-1.259, 7.553, -0.89], [3.777, 5.036, -0.89], [1.259, 5.036, -0.89], [1.259, 7.553, -0.89], [-2.518, 2.518, 0.0], [-2.518, 5.036, 0.0], [0.0, 0.0, 0.0], [0.0, 2.518, 0.0], [0.0, 5.036, 0.0], [0.0, 7.553, 0.0], [2.518, 2.518, 0.0], [2.518, 5.036, 0.0], [-2.518, 3.777, 0.89], [-2.518, 6.294, 0.89], [0.0, 1.259, 0.89], [0.0, 3.777, 0.89], [0.0, 6.294, 0.89], [0.0, 8.812, 0.89], [2.518, 3.777, 0.89], [2.518, 6.294, 0.89], [-1.259, 1.259, 1.78], [-1.259, 3.777, 1.78], [-3.777, 3.777, 1.78], [1.259, 1.259, 1.78], [1.259, 3.777, 1.78], [1.259, 6.294, 1.78], [-1.259, 6.294, 1.78], [3.777, 3.777, 1.78], [-1.259, 2.518, 2.67], [-1.259, 5.036, 2.67], [-3.777, 5.036, 2.67], [1.259, 2.518, 2.67], [1.259, 5.036, 2.67], [1.259, 7.553, 2.67], [-1.259, 7.553, 2.67], [3.777, 5.036, 2.67], [0.0, 0.0, 3.561], [0.0, 2.518, 3.561], [-2.518, 2.518, 3.561], [-2.518, 5.036, 3.561], [2.518, 2.518, 3.561], [2.518, 5.036, 3.561], [0.0, 5.036, 3.561], [0.0, 7.553, 3.561], [-2.516, 3.778, 4.445], [2.524, 6.293, 4.445], [2.52, 3.777, 4.446], [-2.516, 6.295, 4.444], [0.003, 1.258, 4.454], [-0.005, 3.777, 4.451], [0.001, 8.812, 4.45], [0.002, 6.294, 4.456], [-1.272, 3.776, 5.338], [-3.764, 3.776, 5.339], [-3.759, 6.296, 5.345], [3.767, 6.292, 5.342], [1.269, 3.777, 5.335], [1.277, 6.291, 5.338], [-1.273, 6.294, 5.343], [3.767, 3.774, 5.34], [-1.275, 2.518, 6.226], [3.764, 5.033, 6.226], [1.272, 2.522, 6.232], [-1.275, 5.03, 6.228], [1.277, 5.034, 6.229], [-1.273, 7.554, 6.23], [1.274, 7.551, 6.229], [-3.764, 5.033, 6.23], [5.033, 5.034, 7.069], [-0.0, 7.554, 7.068], [-0.002, 2.518, 7.069], [0.002, 5.035, 7.07], [2.518, 2.514, 7.172], [-2.52, 5.035, 7.173], [2.521, 5.031, 7.172], [-2.517, 2.52, 7.17], [0.001, 8.812, 7.92], [0.005, 1.258, 7.918], [-0.002, 6.297, 7.921], [0.005, 3.775, 7.923], [-2.514, 3.774, 8.097], [-2.517, 6.295, 8.097], [2.519, 3.772, 8.099], [2.515, 6.295, 8.093], [1.164, 8.81, 8.909], [1.166, 1.258, 8.906], [-1.164, 1.26, 8.907], [-1.163, 8.81, 8.913], [1.165, 3.771, 8.914], [1.161, 6.296, 8.909], [-1.158, 3.775, 8.916], [-1.166, 6.296, 8.913], [4.229, 5.036, 9.717], [-4.227, 5.037, 9.718], [0.808, 5.034, 9.714], [0.815, 2.51, 9.723], [-0.816, 7.552, 9.726], [0.801, 7.552, 9.725], [-0.799, 2.512, 9.723], [-0.807, 5.04, 9.723], [3.788, 5.04, 10.714], [-3.814, 5.039, 10.727], [1.237, 5.034, 10.717], [1.227, 2.511, 10.733], [-1.242, 7.554, 10.732], [-1.232, 2.507, 10.726], [1.234, 7.552, 10.726], [-1.23, 5.045, 10.728], [2.04, 6.804, 13.559], [0.024, 5.81, 13.627], [3.254, 4.913, 13.676], [0.708, 3.597, 13.741], [0.209, 0.935, 13.733], [2.52, 3.436, 15.576], [3.582, 6.366, 15.627], [0.607, 7.288, 15.632], [-3.55, 5.405, 15.67], [-0.4, 4.392, 15.696], [-1.511, 6.439, 16.45], [-2.464, 3.397, 16.456], [-0.434, 9.326, 16.499], [0.548, 2.356, 16.548], [1.586, 5.366, 16.592], [-0.96, 7.889, 18.406], [0.055, 0.828, 18.395], [2.07, 6.893, 18.403], [1.052, 3.86, 18.42], [-1.967, 4.876, 18.404], [-2.976, 6.875, 19.348], [3.075, 4.869, 19.351], [0.044, 5.881, 19.345], [-0.963, 2.849, 19.346], [1.06, 8.898, 19.343], [0.551, 7.386, 21.212], [-3.478, 5.37, 21.216], [3.572, 6.378, 21.22], [2.565, 3.355, 21.216], [-0.456, 4.363, 21.212]]}, "structure_relaxed_in_r2scan": {"lattice_angstrom": [[5.035, 5.035, 0.0], [-5.035, 5.035, 0.0], [-3.801, 0.108, 38.56]], "species": ["P", "P", "P", "P", "P", "Mo", "Mo", "Mo", "Mo", "Mo", "P", "P", "P", "P", "P", "H", "H", "H", "H", "H", "H", "H", "H", "C", "C", "C", "C", "C", "C", "C", "C", "C", "C", "C", "C", "C", "C", "C", "C", "C", "C", "C", "C", "C", "C", "C", "C", "C", "C", "C", "C", "C", "C", "C", "C", "C", "C", "C", "C", "C", "C", "C", "C", "C", "C", "C", "C", "C", "C", "C", "C", "C", "C", "C", "C", "C", "C", "C", "C", "C", "C", "C", "C", "C", "C", "C", "C", "C", "C", "C", "C", "C", "C", "C", "C", "C", "C", "C", "C", "C", "C", "C", "C", "C", "C", "C", "C", "C", "C", "C", "C", "C", "C", "C", "C", "C", "C", "C", "C", "C", "C", "C", "C", "C", "C", "C", "C", "C", "C", "C", "C", "C", "C", "C", "C", "C", "C", "C", "C", "C", "C", "C", "C", "C", "C", "C", "C", "C", "C", "C", "C", "C", "C", "C", "C", "C", "C", "C", "C", "C", "C", "C", "C", "C", "C", "C", "C", "C", "C", "C", "C", "C", "C", "C", "C", "C", "C", "C", "C", "C", "C", "C", "C", "C", "C", "C", "C", "C", "C", "C", "C", "C", "C", "C", "C", "C", "C", "C", "C", "C", "C", "C", "C", "C", "C", "C", "C", "H", "H", "H", "H", "H", "H", "H", "H", "P", "P", "P", "P", "P", "Mo", "Mo", "Mo", "Mo", "Mo", "P", "P", "P", "P", "P", "Mo", "Mo", "Mo", "Mo", "Mo", "P", "P", "P", "P", "P", "Mo", "Mo", "Mo", "Mo", "Mo"], "cartesian_positions_angstrom": [[2.35, 6.279, -16.406], [-4.705, 5.28, -16.41], [-1.677, 4.27, -16.407], [1.34, 3.263, -16.409], [-0.67, 7.289, -16.407], [1.845, 4.772, -14.592], [0.84, 1.754, -14.597], [-1.176, 5.778, -14.594], [-2.185, 2.756, -14.601], [-0.167, 8.801, -14.594], [-3.193, 4.777, -13.557], [-0.173, 3.758, -13.559], [3.859, 5.781, -13.552], [0.841, 6.784, -13.555], [-2.18, 7.796, -13.55], [-2.515, 3.799, -10.727], [-2.515, 6.275, -10.737], [0.002, 3.799, -10.718], [0.0, 6.282, -10.728], [0.003, 8.835, -10.731], [0.003, 1.244, -10.727], [2.518, 3.796, -10.729], [2.517, 6.275, -10.73], [-2.516, 4.226, -9.72], [-2.514, 5.847, -9.732], [0.004, 0.813, -9.722], [2.518, 4.224, -9.723], [0.003, 9.261, -9.724], [2.52, 5.846, -9.725], [0.003, 4.23, -9.714], [0.001, 5.851, -9.723], [-3.768, 6.201, -8.914], [1.26, 3.866, -8.908], [-3.776, 3.866, -8.909], [-1.256, 3.867, -8.908], [1.262, 6.202, -8.913], [3.777, 6.201, -8.911], [-1.26, 6.201, -8.915], [3.778, 3.865, -8.913], [1.26, 2.515, -8.106], [1.258, 7.55, -8.106], [-1.257, 2.516, -8.106], [-1.257, 7.548, -8.109], [1.262, 5.036, -7.919], [-3.774, 5.036, -7.92], [-1.258, 5.037, -7.919], [3.779, 5.032, -7.922], [2.52, 2.517, -7.179], [2.518, 7.549, -7.179], [-0.0, 7.557, -7.178], [0.001, 2.518, -7.178], [2.521, 5.032, -7.068], [-2.516, 5.032, -7.067], [0.002, 5.037, -7.067], [0.002, 10.072, -7.069], [-2.516, 6.307, -6.234], [2.52, 3.76, -6.23], [-2.518, 3.758, -6.232], [0.002, 3.761, -6.231], [2.518, 6.305, -6.231], [0.003, 1.275, -6.231], [0.0, 6.313, -6.231], [0.001, 8.799, -6.231], [-1.259, 6.306, -5.342], [1.259, 6.307, -5.342], [-1.259, 3.762, -5.343], [1.26, 8.797, -5.34], [1.262, 1.272, -5.341], [1.26, 3.762, -5.341], [-1.257, 8.796, -5.34], [-1.257, 1.273, -5.342], [1.26, 5.034, -4.457], [3.775, 5.035, -4.456], [-1.26, 5.034, -4.456], [-3.775, 5.035, -4.456], [-1.257, 2.518, -4.446], [1.258, 2.517, -4.446], [-1.258, 7.55, -4.446], [1.258, 7.55, -4.446], [0.0, 0.0, -3.561], [0.0, 2.518, -3.561], [-2.518, 2.518, -3.561], [-2.518, 5.036, -3.561], [2.518, 2.518, -3.561], [2.518, 5.036, -3.561], [0.0, 5.036, -3.561], [0.0, 7.553, -3.561], [0.0, 1.259, -2.67], [0.0, 3.777, -2.67], [-2.518, 3.777, -2.67], [-2.518, 6.294, -2.67], [2.518, 3.777, -2.67], [2.518, 6.294, -2.67], [0.0, 6.294, -2.67], [0.0, 8.812, -2.67], [-3.777, 3.777, -1.78], [1.259, 1.259, -1.78], [-1.259, 1.259, -1.78], [-1.259, 3.777, -1.78], [-1.259, 6.294, -1.78], [3.777, 3.777, -1.78], [1.259, 3.777, -1.78], [1.259, 6.294, -1.78], [-3.777, 5.036, -0.89], [1.259, 2.518, -0.89], [-1.259, 2.518, -0.89], [-1.259, 5.036, -0.89], [-1.259, 7.553, -0.89], [3.777, 5.036, -0.89], [1.259, 5.036, -0.89], [1.259, 7.553, -0.89], [-2.518, 2.518, 0.0], [-2.518, 5.036, 0.0], [0.0, 0.0, 0.0], [0.0, 2.518, 0.0], [0.0, 5.036, 0.0], [0.0, 7.553, 0.0], [2.518, 2.518, 0.0], [2.518, 5.036, 0.0], [-2.518, 3.777, 0.89], [-2.518, 6.294, 0.89], [0.0, 1.259, 0.89], [0.0, 3.777, 0.89], [0.0, 6.294, 0.89], [0.0, 8.812, 0.89], [2.518, 3.777, 0.89], [2.518, 6.294, 0.89], [-1.259, 1.259, 1.78], [-1.259, 3.777, 1.78], [-3.777, 3.777, 1.78], [1.259, 1.259, 1.78], [1.259, 3.777, 1.78], [1.259, 6.294, 1.78], [-1.259, 6.294, 1.78], [3.777, 3.777, 1.78], [-1.259, 2.518, 2.67], [-1.259, 5.036, 2.67], [-3.777, 5.036, 2.67], [1.259, 2.518, 2.67], [1.259, 5.036, 2.67], [1.259, 7.553, 2.67], [-1.259, 7.553, 2.67], [3.777, 5.036, 2.67], [0.0, 0.0, 3.561], [0.0, 2.518, 3.561], [-2.518, 2.518, 3.561], [-2.518, 5.036, 3.561], [2.518, 2.518, 3.561], [2.518, 5.036, 3.561], [0.0, 5.036, 3.561], [0.0, 7.553, 3.561], [-2.518, 3.777, 4.445], [2.516, 6.294, 4.446], [2.519, 3.776, 4.445], [-2.521, 6.294, 4.445], [-0.006, 1.259, 4.457], [0.003, 3.777, 4.456], [0.001, 8.812, 4.456], [-0.005, 6.294, 4.456], [-1.272, 3.777, 5.34], [-3.762, 3.776, 5.342], [-3.766, 6.296, 5.341], [3.758, 6.297, 5.344], [1.275, 3.777, 5.342], [1.27, 6.295, 5.341], [-1.278, 6.295, 5.343], [3.763, 3.774, 5.342], [-1.272, 2.52, 6.233], [3.762, 5.035, 6.229], [1.274, 2.518, 6.233], [-1.273, 5.035, 6.231], [1.273, 5.036, 6.232], [-1.273, 7.552, 6.234], [1.274, 7.553, 6.232], [-3.763, 5.036, 6.23], [5.035, 5.035, 7.068], [0.001, 7.553, 7.07], [0.001, 2.516, 7.07], [-0.001, 5.034, 7.068], [2.519, 2.517, 7.18], [-2.518, 5.035, 7.176], [2.519, 5.036, 7.178], [-2.517, 2.519, 7.179], [-0.0, 8.812, 7.922], [-0.003, 1.258, 7.922], [-0.006, 6.293, 7.921], [-0.003, 3.776, 7.921], [-2.516, 3.778, 8.108], [-2.517, 6.292, 8.106], [2.518, 3.776, 8.106], [2.517, 6.295, 8.106], [1.169, 8.813, 8.912], [1.168, 1.255, 8.91], [-1.17, 1.264, 8.913], [-1.169, 8.808, 8.912], [1.166, 3.776, 8.91], [1.164, 6.296, 8.909], [-1.168, 3.776, 8.916], [-1.17, 6.295, 8.917], [4.229, 5.035, 9.714], [-4.221, 5.035, 9.728], [0.804, 5.035, 9.718], [0.806, 2.515, 9.719], [-0.814, 7.552, 9.73], [0.808, 7.554, 9.722], [-0.816, 2.519, 9.733], [-0.818, 5.036, 9.732], [3.798, 5.036, 10.717], [-3.794, 5.032, 10.734], [1.228, 5.032, 10.725], [1.232, 2.516, 10.725], [-1.24, 7.55, 10.736], [-1.243, 2.52, 10.739], [1.236, 7.555, 10.726], [-1.242, 5.034, 10.739], [1.995, 6.865, 13.511], [-0.061, 6.045, 13.725], [3.203, 4.966, 13.653], [0.584, 3.196, 13.772], [0.254, 0.918, 13.764], [2.514, 3.384, 15.534], [3.61, 6.371, 15.639], [0.585, 7.338, 15.663], [-3.533, 5.387, 15.725], [-0.4, 4.385, 15.655], [-1.493, 6.428, 16.46], [-2.437, 3.393, 16.472], [-0.462, 9.354, 16.513], [0.568, 2.379, 16.575], [1.587, 5.338, 16.573], [-0.945, 7.904, 18.409], [0.068, 0.85, 18.405], [2.077, 6.892, 18.399], [1.065, 3.875, 18.426], [-1.949, 4.885, 18.395], [-2.954, 6.891, 19.345], [3.091, 4.88, 19.35], [0.055, 5.89, 19.335], [-0.956, 2.858, 19.347], [1.076, 8.908, 19.333], [0.557, 7.401, 21.208], [-3.465, 5.383, 21.215], [3.582, 6.39, 21.231], [2.578, 3.37, 21.227], [-0.442, 4.374, 21.216]]}}], "notes_on_the_results": {"notes": ["at hole barriers under 0.59 eV the Fermi level is inside r²SCAN's own valence band, whose holes may hold the barrier up", "the search could add or remove atoms at the chemical potentials given, as if from a reservoir, and the interface energy includes what that gained; had the two crystals been their only source, with pure elements left over, the same cells would give 2.54 J/m², or less if those elements reacted in turn"]}, "run_times": ["structure search with the learned potential PET-MAD (245 atoms): 1,809 s on 16 vCPUs (AMD EPYC).", "r²SCAN relaxation in our DFT code (245 atoms): 471 s on 16 vCPUs (Intel Xeon).", "r²SCAN single point in our DFT code (245 atoms): 1,020 s on 16 vCPUs (Intel Xeon)."]}